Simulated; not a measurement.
{"material": "amorphous SiO₂/largely crystalline HfO₂ with an oxide layer of 50% Mg and 50% U", "family": "dipole layers between amorphous silica and largely crystalline hafnia", "design": {"dopant": "U", "codopant": "Mg", "share": 50}, "added_cations_1e14_per_cm2": {"Mg": 3.63, "U": 3.63}, "method": "Learned potentials made this structure. NEP89 quenched the two films, and PET-MAD relaxed them, and then, with every mass set to 25 u, melted the middle of the stack at 5000 K, held it at 3200 K for 4.5 ps, cooled it to 1400 K in 9 ps and then to 100 K, and relaxed it. r²SCAN at 500 eV (PAW, Γ point, dipole correction) then relaxed it for up to 12 steps, towards 0.12 eV/Å. Atoms tagged 0 stayed where the potentials put them, and those tagged 2 moved as one body. The undoped stacks' and crystalline oxides' values were calculated beforehand in the DFT code, with the same PAW files. A threshold shift is the vacuum step of a blank, which is the same stack with a layer of HfO₂, less this stack's.", "check_against_measurements": "This method missed its check: for six elements, differences between mean shifts were 0.32 V off, where 0.25 was allowed and predicting no change gives 0.44. That supports a large change's direction, and not its size. The other quantities are unchecked. No measured shift was compared for U.", "limits": "There is no silicon channel, gate metal or fixed charge, and the layer was put at the interface by hand. The potentials have no explicit long-range electrostatics. PET-MAD's energies favour large dipoles more than r²SCAN's do, so it probably exaggerates differences between layers. The slab's free faces can set its gap. The melt's height is fixed by an assumed volume for each oxide, which the added thickness mostly repeats.", "note": "This is one small glass. Its step scatters from glass to glass by 0.6 to 1.2 V, depending on the layer, so only the mean of many is a prediction. A state's shares are as the DFT code divides it among the atoms, and another division would give other shares.", "zero_of_the_shifts": "The blank only adds HfO₂ to HfO₂, which should shift nothing, yet its vacuum step lies 0.26 ± 0.05 V from that of the stack with no layer, for an unknown cause. So the zero of these shifts is unsure by about that much, and those from the blank were mostly more negative than the measured ones.", "threshold_shift_of_all_cells_V": {"mean": -0.366, "standard_error": 0.068, "cells": 126, "mean_from_the_stack_with_no_layer": -0.092}, "r2SCAN": {"vacuum_step_hafnia_less_silica_eV": -0.128, "slab_gap_eV": 0.527, "highest_filled_state_shares": {"O": 0.95, "Si": 0.0, "Hf": 0.05, "Mg": 0.0, "U": 0.0}, "lowest_empty_state_shares": {"O": 0.08, "Si": 0.0, "Hf": 0.0, "Mg": 0.0, "U": 0.92}, "threshold_shift_V": -1.516, "largest_force_left_eV_per_angstrom": 0.091, "dopants": {"Mg": {"effective_coordination_number": 4.43, "oxygen_bond_angstrom": 2.038, "share_of_its_oxygens_on_Si": 0.29, "share_of_its_oxygens_on_Hf": 0.65}, "U": {"effective_coordination_number": 4.04, "oxygen_bond_angstrom": 1.974, "share_of_its_oxygens_on_Si": 0.35, "share_of_its_oxygens_on_Hf": 0.29}}, "Si_O_Si_bridges": 43, "oxygens_on_one_Si": 10, "O_O_bonds": 0}, "structure_from_the_learned_potentials": {"cell_angstrom": [10.5, 10.5, 29.0], "elements": "O O O O O O Si Si Si O O O Si O Si Si Si Si O O O O O Si O O O Si O O Si O O O Si O O O Si O O Si O O O O O Si Si O Si O O O O O Si O O Si O Si O Si Si Si O O Si O O O O Hf Hf O Hf Hf O O Hf O O O Hf O O O O O O O Hf O Hf O O O O O Hf Hf O O O Hf Hf Hf O Hf O Hf O O O Hf O Hf O O O O O Hf O O O O O Hf O O Hf O Hf O O O Hf O O Hf Hf O Mg O O O U Mg O O O O O O U O O O U O U O Mg Mg O O", "tags": "110011000000110100011000011101011011011011000001000010111000010101010111122221121222212121222121212221222112111121121212212111122212111111112212111111111111111111111111", "positions_angstrom": [[1.363, 1.42, 11.178], [2.912, 5.545, 10.459], [2.245, 6.961, 5.821], [9.739, 0.756, 5.034], [9.751, 1.711, 9.711], [7.634, 10.429, 9.557], [4.377, 3.445, 6.602], [8.325, 4.834, 6.383], [2.793, 5.748, 6.749], [3.972, 4.904, 5.97], [1.731, 2.239, 8.673], [9.006, 8.667, 5.362], [5.654, 7.874, 13.848], [9.905, 9.853, 17.843], [6.05, 4.673, 8.611], [5.932, 4.696, 13.771], [5.438, 9.182, 6.439], [8.047, 7.608, 6.159], [8.058, 1.578, 6.805], [9.219, 10.463, 11.682], [3.912, 7.926, 10.245], [2.16, 9.079, 7.572], [0.265, 2.458, 6.611], [9.608, 6.411, 8.394], [4.755, 3.789, 8.163], [6.99, 3.994, 9.732], [0.662, 8.423, 12.575], [8.549, 0.891, 10.504], [3.973, 8.956, 5.763], [0.088, 0.26, 13.934], [6.451, 1.424, 6.683], [6.336, 3.996, 12.362], [0.596, 5.883, 11.915], [10.213, 9.863, 7.242], [9.444, 5.914, 11.57], [0.857, 3.841, 10.437], [1.187, 9.284, 5.164], [5.437, 5.966, 9.388], [2.94, 4.524, 14.114], [9.506, 5.06, 7.495], [9.361, 6.242, 9.966], [1.733, 4.867, 11.33], [5.422, 9.258, 8.082], [1.712, 4.614, 7.221], [3.032, 2.526, 6.489], [6.487, 8.022, 6.032], [5.645, 2.652, 5.971], [3.9, 6.476, 9.561], [9.346, 2.083, 5.945], [3.34, 6.514, 8.062], [2.411, 8.58, 6.036], [6.914, 4.845, 7.23], [7.496, 1.006, 13.871], [8.411, 7.38, 7.768], [0.678, 9.483, 9.72], [9.666, 8.66, 15.07], [0.749, 2.311, 9.955], [0.404, 7.352, 8.165], [8.251, 6.157, 5.446], [1.647, 2.975, 7.243], [6.047, 0.08, 5.879], [4.324, 9.126, 11.236], [5.942, 1.275, 8.216], [7.452, 3.635, 11.246], [10.173, 9.781, 5.62], [6.053, 10.401, 9.088], [8.738, 3.546, 5.461], [5.191, 10.248, 10.444], [0.667, 8.96, 8.185], [5.14, 8.542, 12.491], [4.488, 4.082, 14.184], [1.894, 3.694, 15.107], [1.961, 8.319, 15.279], [2.047, 4.404, 22.433], [9.044, 4.398, 22.439], [0.295, 0.262, 22.142], [0.3, 6.987, 23.535], [4.783, 5.348, 19.01], [5.321, 9.924, 20.393], [7.298, 5.513, 22.155], [6.386, 8.642, 16.714], [7.298, 0.264, 22.148], [5.549, 5.844, 23.966], [0.279, 2.984, 21.951], [3.796, 1.734, 23.534], [8.97, 2.45, 15.753], [2.045, 0.594, 23.952], [2.148, 9.289, 20.352], [5.544, 3.032, 23.919], [4.508, 8.49, 17.622], [2.055, 8.287, 23.898], [3.814, 8.236, 21.946], [0.291, 1.736, 23.534], [7.164, 8.74, 18.582], [3.805, 6.989, 23.534], [5.559, 3.851, 20.337], [9.051, 8.285, 23.912], [6.966, 4.349, 14.97], [2.051, 5.848, 23.958], [2.038, 3.034, 23.901], [5.55, 9.649, 22.43], [1.247, 5.655, 18.88], [9.047, 0.589, 23.959], [3.799, 0.264, 22.14], [5.555, 8.286, 23.909], [4.709, 1.687, 20.015], [3.979, 8.708, 19.607], [5.55, 4.398, 22.442], [10.467, 7.024, 19.392], [0.15, 2.831, 19.888], [5.332, 1.827, 15.877], [3.214, 7.207, 16.532], [5.541, 0.589, 23.957], [6.541, 1.498, 19.339], [10.236, 5.752, 14.674], [7.294, 1.735, 23.541], [8.741, 6.88, 12.599], [9.046, 9.648, 22.432], [1.678, 4.306, 20.301], [9.053, 5.842, 23.963], [3.804, 2.985, 21.953], [7.434, 10.48, 16.602], [3.802, 5.511, 22.15], [0.838, 9.585, 16.311], [8.978, 1.963, 19.114], [3.716, 0.484, 18.768], [9.142, 4.263, 20.307], [9.037, 3.032, 23.917], [7.292, 2.982, 21.956], [2.048, 9.653, 22.426], [6.989, 3.403, 17.538], [0.296, 5.51, 22.149], [0.384, 8.921, 19.494], [0.866, 3.539, 17.998], [8.149, 0.042, 18.741], [3.824, 3.072, 18.712], [1.241, 1.262, 19.426], [5.944, 6.306, 13.576], [2.429, 1.763, 17.961], [6.91, 5.497, 18.943], [0.294, 8.235, 21.949], [7.302, 6.989, 23.541], [7.44, 3.471, 19.534], [7.304, 8.234, 21.951], [7.001, 5.335, 16.909], [7.649, 2.024, 11.223], [9.127, 9.7, 20.288], [5.167, 7.062, 19.99], [7.082, 2.205, 15.856], [1.152, 7.045, 13.962], [1.494, 5.867, 16.865], [7.066, 8.665, 14.221], [4.766, 5.748, 17.059], [3.007, 9.817, 11.84], [8.826, 4.388, 11.649], [1.736, 8.628, 17.811], [0.149, 4.334, 16.035], [4.821, 8.081, 15.215], [2.998, 6.533, 18.9], [1.706, 0.826, 16.389], [0.949, 10.064, 11.785], [9.229, 4.96, 17.055], [8.726, 10.091, 14.093], [2.823, 6.081, 14.488], [8.518, 6.903, 14.558], [7.101, 7.304, 20.011], [7.416, 7.079, 16.216], [2.42, 4.176, 12.609]]}, "structure_after_r2SCAN": {"cell_angstrom": [10.5, 10.5, 29.0], "elements": "O O O O O O Si Si Si O O O Si O Si Si Si Si O O O O O Si O O O Si O O Si O O O Si O O O Si O O Si O O O O O Si Si O Si O O O O O Si O O Si O Si O Si Si Si O O Si O O O O Hf Hf O Hf Hf O O Hf O O O Hf O O O O O O O Hf O Hf O O O O O Hf Hf O O O Hf Hf Hf O Hf O Hf O O O Hf O Hf O O O O O Hf O O O O O Hf O O Hf O Hf O O O Hf O O Hf Hf O Mg O O O U Mg O O O O O O U O O O U O U O Mg Mg O O", "tags": "110011000000110100011000011101011011011011000001000010111000010101010111122221121222212121222121212221222112111121121212212111122212111111112212111111111111111111111111", "positions_angstrom": [[1.28, 1.417, 11.198], [2.876, 5.515, 10.426], [2.245, 6.961, 5.821], [9.739, 0.756, 5.034], [9.755, 1.607, 9.607], [7.633, 10.337, 9.499], [4.377, 3.445, 6.602], [8.325, 4.834, 6.383], [2.793, 5.748, 6.749], [3.972, 4.904, 5.97], [1.731, 2.239, 8.673], [9.006, 8.667, 5.362], [5.572, 7.629, 13.647], [9.966, 9.611, 17.527], [6.05, 4.673, 8.611], [5.856, 4.484, 13.558], [5.438, 9.182, 6.439], [8.047, 7.608, 6.159], [8.058, 1.578, 6.805], [9.24, 10.335, 11.592], [3.843, 7.93, 10.18], [2.16, 9.079, 7.572], [0.265, 2.458, 6.611], [9.608, 6.411, 8.394], [4.755, 3.789, 8.163], [7.055, 3.947, 9.635], [0.723, 8.307, 12.377], [8.575, 0.788, 10.422], [3.973, 8.956, 5.763], [0.046, -0.035, 13.896], [6.451, 1.424, 6.683], [6.241, 3.786, 12.153], [0.587, 5.777, 11.875], [10.213, 9.863, 7.242], [9.431, 5.836, 11.534], [0.748, 3.817, 10.329], [1.187, 9.284, 5.164], [5.425, 5.935, 9.431], [2.912, 4.245, 13.937], [9.506, 5.06, 7.495], [9.353, 6.212, 9.954], [1.701, 4.761, 11.232], [5.422, 9.258, 8.082], [1.712, 4.614, 7.221], [3.032, 2.526, 6.489], [6.487, 8.022, 6.032], [5.645, 2.652, 5.971], [3.883, 6.455, 9.559], [9.346, 2.083, 5.945], [3.34, 6.514, 8.062], [2.411, 8.58, 6.036], [6.914, 4.845, 7.23], [7.45, 0.624, 13.588], [8.411, 7.38, 7.768], [0.688, 9.503, 9.714], [9.582, 8.34, 14.897], [0.709, 2.26, 9.917], [0.404, 7.352, 8.165], [8.251, 6.157, 5.446], [1.647, 2.975, 7.243], [6.047, 0.08, 5.879], [4.299, 9.115, 11.166], [5.942, 1.275, 8.216], [7.459, 3.532, 11.14], [10.173, 9.781, 5.62], [6.049, 10.394, 9.073], [8.738, 3.546, 5.461], [5.175, 10.258, 10.42], [0.667, 8.96, 8.185], [5.126, 8.449, 12.357], [4.457, 3.805, 14.003], [1.908, 3.369, 14.914], [1.925, 8.04, 14.995], [2.119, 4.064, 22.132], [9.116, 4.058, 22.138], [0.367, -0.077, 21.84], [0.372, 6.648, 23.233], [4.775, 5.024, 18.775], [5.403, 9.611, 20.091], [7.37, 5.173, 21.853], [6.371, 8.364, 16.458], [7.37, -0.076, 21.847], [5.621, 5.504, 23.664], [0.351, 2.644, 21.649], [3.868, 1.395, 23.233], [8.952, 2.173, 15.422], [2.117, 0.255, 23.65], [2.204, 8.99, 20.054], [5.616, 2.692, 23.617], [4.539, 8.183, 17.382], [2.127, 7.948, 23.596], [3.886, 7.897, 21.645], [0.363, 1.396, 23.232], [7.213, 8.489, 18.267], [3.877, 6.65, 23.232], [5.618, 3.511, 20.044], [9.123, 7.945, 23.61], [6.951, 4.176, 14.704], [2.123, 5.508, 23.656], [2.111, 2.694, 23.599], [5.622, 9.309, 22.128], [1.246, 5.366, 18.647], [9.119, 0.25, 23.658], [3.872, -0.076, 21.838], [5.627, 7.946, 23.608], [4.79, 1.378, 19.752], [4.037, 8.395, 19.368], [5.622, 4.059, 22.141], [10.486, 6.773, 19.068], [0.208, 2.493, 19.607], [5.339, 1.519, 15.594], [3.176, 6.938, 16.321], [5.614, 0.249, 23.656], [6.607, 1.188, 19.025], [10.226, 5.437, 14.471], [7.366, 1.396, 23.24], [8.76, 6.837, 12.553], [9.118, 9.309, 22.131], [1.741, 3.968, 19.994], [9.125, 5.502, 23.662], [3.876, 2.645, 21.652], [7.522, 10.187, 16.18], [3.874, 5.172, 21.848], [0.902, 9.368, 16.032], [9.034, 1.682, 18.769], [3.788, 0.194, 18.495], [9.216, 3.947, 19.992], [9.11, 2.693, 23.616], [7.364, 2.642, 21.655], [2.12, 9.313, 22.125], [6.992, 3.08, 17.225], [0.368, 5.17, 21.847], [0.453, 8.655, 19.186], [0.875, 3.254, 17.709], [8.225, -0.232, 18.466], [3.883, 2.784, 18.438], [1.281, 0.94, 19.069], [5.8, 6.08, 13.265], [2.541, 1.467, 17.673], [6.916, 5.157, 18.649], [0.366, 7.895, 21.647], [7.374, 6.649, 23.239], [7.5, 3.172, 19.237], [7.376, 7.894, 21.65], [6.843, 5.022, 16.64], [7.706, 1.936, 11.133], [9.189, 9.422, 19.977], [5.226, 6.747, 19.696], [7.078, 1.935, 15.544], [1.122, 6.773, 13.734], [1.462, 5.578, 16.623], [6.993, 8.366, 14.088], [4.726, 5.429, 16.822], [2.996, 9.825, 11.792], [8.781, 4.33, 11.636], [1.795, 8.356, 17.504], [0.158, 4.018, 15.826], [4.737, 7.793, 14.999], [2.993, 6.239, 18.652], [1.88, 0.534, 16.071], [0.944, 10.024, 11.774], [9.236, 4.656, 16.812], [8.639, 9.739, 13.972], [2.786, 5.8, 14.287], [8.514, 6.523, 14.477], [7.15, 7.01, 19.695], [7.342, 6.757, 16.025], [2.379, 3.936, 12.424]]}, "run_times": ["melt and quench of 2 cells with the learned potential PET-MAD, 64 runs (168 atoms): 2,465 to 4,937 s each on 4 vCPUs (AMD EPYC, Intel Xeon).", "r²SCAN relaxation, 128 runs (168 atoms): 427 to 2,432 s each on 16 vCPUs (AMD EPYC, Intel Xeon).", "HSE06 single point, 4 runs (168 atoms): 837 to 1,033 s each on 16 vCPUs (AMD EPYC)."]}